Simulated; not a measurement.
{"formula": "Sr2LaCu3O6", "space_group": "P4/mmm", "property": "Bader charges", "method": {"name": "r²SCAN+U (U = 3 eV on Cu), with Bader's analysis of the density", "program": "our DFT code", "known_error": "In our tests on over 100 crystals, our DFT code's and VASP's mean charges of an element differed by 0.01 e in the median, and by about 0.3 e at most, in perchlorates, where our DFT code's match a calculation with all the electrons."}, "notes": ["Sites are numbered by element in the order of the structure's list, and are given only where an element's atoms differ by 0.05 e or more.", "A Bader charge is not an oxidation state: in a salt it's usually smaller, and in an alloy it also counts how the atoms share the space.", "Our own script averages the atoms' charges, and gives any maximum of the density on a bond between two like atoms of a non-metal or metalloid to those atoms.", "The remaining notes are on the crystal's structure and ground state.", "In our tests on ten oxides and oxychlorides of divalent Cu, the gap in r²SCAN with a U missed measured ones by 0.4 eV on average, and was from 1.0 too narrow to 0.4 too wide.", "r²SCAN+U can choose the wrong magnetic order, or give one to a crystal that really has none."], "structure": {"cell": {"a": 3.847, "c": 11.712}, "sites": [["Sr", "2g", 0, 0, 0.3044], ["La", "1a", 0, 0, 0], ["Cu", "1d", 0.5, 0.5, 0.5], ["Cu", "2h", 0.5, 0.5, 0.1567], ["O", "2h", 0.5, 0.5, 0.3458], ["O", "4i", 0, 0.5, 0.1377]], "relaxed_in": "r²SCAN+U (U = 3 eV on Cu)", "starting_structure": "a calculated one from the Alexandria database"}, "values": {"mean_charges_e": {"Sr": 1.61, "La": 2.1, "Cu": 0.86, "O": -1.31}, "charges_of_unlike_sites_e": {"Cu1": 0.35, "Cu2": 1.11, "O1": -1.36, "O2": -1.29}, "mean_basin_volumes_Å3": {"Sr": 17.9, "La": 16.9, "Cu": 14.3, "O": 13.0}}, "ground_state": {"method": "r²SCAN+U", "program": "our DFT code", "energy_above_hull_meV_per_atom": 36, "magnetic_order": "antiferromagnetic"}, "run_times": {"this_property": ["Our DFT code, r²SCAN+U single point with Bader charges (24 atoms, 128 k-points, spin-polarised): 27 s on 16 vCPUs (AMD EPYC)."]}}